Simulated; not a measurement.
{"material": "amorphous Ta₆₉Si₂₁Pb₁₀ oxide", "nominal_atomic_percent": {"O": 69.18, "Pb": 3.08, "Si": 6.47, "Ta": 21.26}, "how_its_cells_were_made": "The learned potential PET-MAD-S 1.6 cooled 6 melts of about 102 atoms (starting temperature 4000 to 4500 K) at 89 to 99 K/ps, with its pressure corrected to DFT's, to 45% of their starting temperature, and then to 300 K in a few ps. VASP, in r²SCAN+rVV10 without spin, then relaxed each glass's atoms and volume at 0 K. Springs kept the hot anions from pairing. So fast a quench leaves more disorder than a real glass has, and the composition may really crystallise or unmix.", "cells": 6, "density": {"method": "The volume that VASP's r²SCAN+rVV10 gave after the learned potential's quench.", "known_error": "It was 4% from the measured density (root mean square) in 45 oxide glasses and dense films.", "g_per_cm3": 6.55}, "thermal_conductivity": {"method": "Calculated by the harmonic theory of Allen and Feldman, in r²SCAN+rVV10 without spin, by our plane-wave PAW DFT code. That relaxed each cell's atoms again at its volume, to 0.003 eV/Å, and found its force constants by perturbation theory, at 500 eV and Γ. They were interpolated to 4×4×4 wavevectors, with the long-ranged forces of the Born charges. A mode's diffusivity sums its couplings to the others by the heat flux, and we gave that sum's delta function a Gaussian's standard deviation of 1.1 to 1.2 meV, which is four spacings of the lower half of the modes. The modes have Bose–Einstein statistics, and the structure is frozen at every temperature. Anharmonicity, the long free paths of sound waves, any electrons' heat and a film's interfaces are left out.", "known_error": "It usually reads low, and it failed its check on films. For about 55 bulk oxide glasses at room temperature, it gave a median 0.8 of the measured value, and 0.65 to 1.1 for eight in ten. About a quarter of those were measured as diffusivities, which we multiplied by our own heat capacities. For 19 oxide and nitride films the median was 0.8 too, but that range was 0.5 to 1.6, and it predicted the changes between one laboratory's films no better than assuming none. In–Zn and In–Ga–Zn oxides read 0.45 to 0.75, and no oxide of Hf or Zr could be checked. Other temperatures are nearly unchecked, and the cold values can be much lower still, as Si₃N₄'s was at 100 K.", "numerical_tests": "In tests on three to fourteen oxide cells each, other k-points, a higher cutoff or HSE06 moved the value at 300 K by under 2%. Twice the atoms moved Al₂O₃'s by 2%, and SiO₂'s by −1 ± 8%. VASP's force constants, with our own sum, agreed within 3% in two cells.", "at_300_k_w_per_m_k": 0.576, "its_standard_error_over_the_cells": 0.01, "by_cell_at_300_k_w_per_m_k": {"1": 0.61, "2": 0.598, "3": 0.612, "4": 0.551, "5": 0.559, "6": 0.526}, "thermal_diffusivity_at_300_k_mm2_per_s": 0.285, "by_temperature_w_per_m_k": {"100 K": 0.31, "150 K": 0.41, "200 K": 0.482, "250 K": 0.535, "300 K": 0.576, "400 K": 0.632, "500 K": 0.666, "600 K": 0.688}}, "minimum_thermal_conductivity": {"method": "Cahill and Pohl's formula, for comparison, with the speeds of sound from Voigt's averages of VASP's r²SCAN+rVV10 elastic constants. For those a learned potential proposed how the ions follow a strain.", "known_error": "For about 75 oxides and nitrides, the value at 300 K was a median 1.0 times the measured one, and 0.7 to 1.6 for eight in ten. Such cells' Young's moduli average about a fifth under the measured ones, so the speeds are probably a tenth low.", "longitudinal_and_transverse_speeds_km_per_s": [3.72, 2.16], "at_300_k_w_per_m_k": 0.7, "at_high_temperature_w_per_m_k": 0.75}, "thermodynamics": {"method": "Our harmonic sums over the same r²SCAN+rVV10 modes of our DFT code, at constant volume.", "known_error": "They weren't checked against measurements. They leave out anharmonicity, expansion, the glass transition and the configurational entropy.", "heat_capacity_j_per_g_k": {"100 K": 0.137, "150 K": 0.197, "200 K": 0.244, "250 K": 0.281, "300 K": 0.309, "400 K": 0.348, "500 K": 0.372, "600 K": 0.387}, "vibrational_entropy_at_300_k_j_per_k_and_mole_of_atoms": 20.3, "zero_point_energy_mev_per_atom": 76.0}, "vibrations": {"method": "Our sums over the same harmonic r²SCAN+rVV10 modes and Allen–Feldman diffusivities of our DFT code, with the cells pooled. A participation ratio is 1 where all atoms share a mode's energy equally.", "known_error": "They weren't checked against measurements. In four cells of various glasses, VASP's wavenumbers agreed within about 5 cm⁻¹ (root mean square). So small a cell describes the lowest band poorly, and overstates a localised mode's participation ratio.", "columns": ["per cent of the modes", "their mean diffusivity in mm²/s", "per cent of the conductivity at 300 K", "their mean participation ratio at Γ", "per cent of the infrared intensity at Γ, by the Born charges of every cell"], "by_wavenumber_per_cm": {"0 to 100": [12.5, 0.427, 25.9, 0.21, 0.8], "100 to 200": [16.1, 0.314, 23.8, 0.34, 3.5], "200 to 300": [15.4, 0.291, 19.6, 0.38, 9.4], "300 to 400": [13.5, 0.252, 13.3, 0.33, 10.6], "400 to 500": [10.1, 0.162, 5.6, 0.23, 8.6], "500 to 600": [7.3, 0.117, 2.4, 0.14, 11.4], "600 to 700": [7.2, 0.191, 3.1, 0.15, 19.3], "700 to 800": [4.6, 0.317, 2.7, 0.17, 13.0], "800 to 900": [4.8, 0.294, 2.0, 0.19, 10.4], "900 to 1000": [4.8, 0.212, 1.1, 0.15, 7.0], "1000 to 1100": [3.2, 0.148, 0.4, 0.09, 5.0], "1100 to 1200": [0.5, 0.083, 0.0, 0.03, 1.0]}}, "dielectric_response": {"method": "Perturbation theory in r²SCAN+rVV10 by our DFT code, on a shifted 2×2×2 mesh, with the ions' part from the harmonic modes at Γ. One soft mode can dominate that part in a cell, so these are medians over every cell.", "known_error": "These weren't themselves checked against measurements. In 356 oxide cells both constants were a median 2% above those of a method in VASP, whose static constant erred by about 25% against measured oxides. That one was 1.6 to 1.8 times too high for five of nine films with much La or Zr, and only 0.4 to 0.6 of the four highest measured constants, those of Nb₂O₅, SrTa₂O₆, LaLuO₃ and a bismuth borate.", "electronic_dielectric_constant": 3.79, "static_dielectric_constant": 15.7, "mean_born_charges_e": {"O": -2.31, "Pb": 3.18, "Si": 3.96, "Ta": 5.9}}, "run_times": ["r²SCAN+rVV10 relaxation, perturbation theory with a field and Allen–Feldman sums in our DFT code, 6 runs (97 to 104 atoms): 546 to 724 s each on 16 vCPUs (AMD EPYC)."]}